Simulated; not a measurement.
{"material": "amorphous Ta₀.₉Zr₀.₁O₁.₄₉N₀.₆₄ on GaN", "family": "amorphous insulators on GaN and silicon carbide", "design": {"channel": "GaN", "host": "Ta", "guest": "Zr", "share": 0.1, "nitrogen": 0.3}, "what": "one cell of amorphous Ta₀.₉Zr₀.₁O₁.₄₉N₀.₆₄", "formula": "Ta28Zr3N20O46", "method": "Quenched from the melt with the learned potential PET-MAD, which also gave the vibrations, and relaxed with its cell in r²SCAN (our DFT code). The gap with vibrations is from one snapshot, so its difference from the gap at rest is noisy. A gap is at Γ. It passes over one filled level for every 20 anions, and up to as many empty ones that are spread over fewer than ten atoms. The optical permittivity is from r²SCAN in VASP.", "check_against_measurements": {"summary": "Barriers for holes were compared with 18 photoemission values from three groups, mostly of simple oxides on GaN. A change of insulator within one group's values was 0.63 eV off, against 1.03 eV for predicting no change, but among the metal oxides alone it was hardly better than predicting no change. Barriers for electrons failed the same check (1.6 eV off, no better than no change), and oxynitrides, the interface's own dipole and the other properties are unchecked.", "properties": {"barrier for holes": {"bar": "missed, with an error in a change of 0.63 eV, where 0.5 was allowed and predicting no change gives 1.03", "least_change_taken_as_resolved": "0.65 eV"}}, "failed": {"barrier for electrons": "an error in a change of 1.63 eV, against a bar of 0.50 and 1.60 for predicting no change"}}, "known_limit": "Against 12 measured cases on GaN and SiC, ten of this method's conduction edges were within about 0.8 eV, as often high as low. MgO's was about 3 eV too low, and that of an oxide of Al and Ti 1.5 eV too high. So a change in the barrier for electrons between insulators was no better than predicting none.", "caveats": ["By our own rule, a cell is partly crystallised if its cations' strongest Bragg peak is over half a perfect crystal's. Glassy ones have 0.15 to 0.4 of it, and some lie between.", "The hybrid's gaps of these glasses can miss those of real films by about 2 eV either way. Silica's is 9.9 eV against a measured 8.9 (Afanas'ev and Stesmans, 2000), and MgO's barriers on GaN are 2.3 eV for holes and 0.1 for electrons, against a measured 1.2 and 2.8 (Supardan and colleagues, 2019)."], "quench_ps": 14.1, "partly_crystallised": false, "density_g_cm3": 7.753, "optical_permittivity_zz": 5.242, "gap_ev": {"r2scan": 3.087, "hse06": 3.906, "dielectric_dependent_pbe0": 4.197, "dielectric_dependent_pbe0_with_vibrations": 3.868}, "cations": {"Ta": {"anions_around": 5.714, "median_bond_angstrom": 1.987}, "Zr": {"anions_around": 7.0, "median_bond_angstrom": 2.174}}, "largest_force_left_ev_angstrom": 0.015, "structure_from_learned_potential": {"lattice_angstrom": [[11.141, 0.0, 0.0], [0.0, 11.141, 0.0], [0.0, 0.0, 11.141]], "sites_fractional": [["N", 0.997, 0.6425, 0.6361], ["N", 0.1002, 0.2523, 0.1337], ["O", 0.1248, 0.5294, 0.4495], ["N", 0.8314, 0.851, 0.6304], ["Ta", 0.4285, 0.7175, 0.5526], ["O", 0.6039, 0.4075, 0.4033], ["O", 0.2064, 0.9027, 0.951], ["Ta", 0.3813, 0.2513, 0.6727], ["Ta", 0.2299, 0.3978, 0.4652], ["O", 0.9055, 0.6444, 0.4105], ["O", 0.2207, 0.9251, 0.188], ["Ta", 0.7767, 0.3635, 0.3448], ["N", 0.6685, 0.3784, 0.1812], ["O", 0.1999, 0.9906, 0.4315], ["O", 0.0205, 0.3967, 0.8944], ["Ta", 0.6233, 0.4419, 0.5887], ["O", 0.663, 0.0123, 0.8155], ["O", 0.1617, 0.9421, 0.6676], ["Ta", 0.1172, 0.7705, 0.6135], ["O", 0.1985, 0.5203, 0.1956], ["N", 0.2682, 0.702, 0.5972], ["O", 0.6755, 0.7557, 0.442], ["Ta", 0.5062, 0.0704, 0.2017], ["N", 0.4006, 0.2396, 0.2107], ["Ta", 0.3413, 0.8866, 0.0555], ["Ta", 0.2656, 0.3483, 0.1606], ["Zr", 0.8901, 0.774, 0.791], ["N", 0.9708, 0.0744, 0.5892], ["Ta", 0.58, 0.5127, 0.1038], ["O", 0.6524, 0.2882, 0.9392], ["O", 0.0378, 0.829, 0.467], ["O", 0.3312, 0.7185, 0.106], ["O", 0.6731, 0.463, 0.7505], ["Ta", 0.3398, 0.6292, 0.2531], ["Ta", 0.7075, 0.5838, 0.8695], ["Ta", 0.851, 0.7129, 0.1137], ["O", 0.4868, 0.8851, 0.1726], ["N", 0.553, 0.2917, 0.619], ["Ta", 0.5783, 0.7845, 0.296], ["N", 0.4224, 0.7382, 0.3844], ["O", 0.0277, 0.0657, 0.2962], ["Zr", 0.6227, 0.2027, 0.7817], ["Ta", 0.0179, 0.2429, 0.2924], ["Ta", 0.7369, 0.2448, 0.0793], ["Ta", 0.0399, 0.5268, 0.7816], ["N", 0.722, 0.5987, 0.0472], ["O", 0.3552, 0.2464, 0.4757], ["O", 0.2386, 0.348, 0.9871], ["O", 0.5854, 0.9623, 0.3379], ["O", 0.0165, 0.4165, 0.6559], ["O", 0.2094, 0.5405, 0.8361], ["N", 0.9514, 0.4165, 0.3518], ["N", 0.8039, 0.2104, 0.4048], ["O", 0.5227, 0.54, 0.9305], ["N", 0.408, 0.3479, 0.8156], ["Ta", 0.1066, 0.9098, 0.305], ["Ta", 0.1043, 0.9636, 0.829], ["O", 0.081, 0.7773, 0.7934], ["O", 0.6875, 0.0493, 0.5815], ["Ta", 0.9457, 0.5004, 0.5169], ["O", 0.1208, 0.1263, 0.8837], ["N", 0.6804, 0.7445, 0.8166], ["N", 0.9349, 0.9656, 0.8233], ["O", 0.3943, 0.0494, 0.0685], ["O", 0.9531, 0.5796, 0.1365], ["O", 0.882, 0.798, 0.9804], ["O", 0.5111, 0.5733, 0.5855], ["O", 0.0969, 0.253, 0.4779], ["O", 0.5662, 0.1677, 0.358], ["O", 0.4959, 0.8451, 0.6472], ["O", 0.7307, 0.7821, 0.2118], ["O", 0.8699, 0.2702, 0.2008], ["O", 0.9872, 0.7918, 0.2312], ["N", 0.36, 0.4601, 0.3555], ["O", 0.229, 0.1648, 0.6672], ["O", 0.4535, 0.8576, 0.9158], ["Ta", 0.8415, 0.8016, 0.4699], ["Ta", 0.4616, 0.3098, 0.3595], ["O", 0.8878, 0.2046, 0.9881], ["O", 0.2818, 0.4025, 0.6215], ["N", 0.6488, 0.1077, 0.1269], ["Ta", 0.57, 0.8747, 0.7985], ["N", 0.7869, 0.4444, 0.5233], ["Ta", 0.131, 0.0985, 0.5476], ["Ta", 0.7057, 0.0712, 0.4211], ["O", 0.1811, 0.3159, 0.3105], ["Ta", 0.0468, 0.2509, 0.9709], ["N", 0.8799, 0.5855, 0.8411], ["O", 0.7937, 0.1945, 0.7377], ["N", 0.5292, 0.6288, 0.2167], ["O", 0.3972, 0.4626, 0.0928], ["Ta", 0.8432, 0.0382, 0.6891], ["O", 0.1988, 0.7214, 0.31], ["O", 0.4582, 0.119, 0.7475], ["Zr", 0.0531, 0.6075, 0.2812], ["Ta", 0.3496, 0.4653, 0.9108], ["O", 0.823, 0.9479, 0.3872]]}, "structure_after_r2scan": {"lattice_angstrom": [[10.929, 0.258, -0.096], [0.258, 10.741, -0.09], [-0.096, -0.09, 11.605]], "sites_fractional": [["N", 0.9865, 0.6365, 0.6167], ["N", 0.0965, 0.2629, 0.1281], ["O", 0.1281, 0.5208, 0.4448], ["N", 0.8361, 0.857, 0.6417], ["Ta", 0.4241, 0.7227, 0.5491], ["O", 0.6085, 0.4068, 0.4122], ["O", 0.1896, 0.8957, 0.9583], ["Ta", 0.3915, 0.2516, 0.6686], ["Ta", 0.2392, 0.3841, 0.457], ["O", 0.9038, 0.6313, 0.4108], ["O", 0.2165, 0.9249, 0.1886], ["Ta", 0.7792, 0.3569, 0.347], ["N", 0.6662, 0.3781, 0.1878], ["O", 0.2046, 0.9731, 0.4368], ["O", 0.0214, 0.4253, 0.9001], ["Ta", 0.6317, 0.4355, 0.5919], ["O", 0.6812, 0.017, 0.818], ["O", 0.1599, 0.9335, 0.6779], ["Ta", 0.1068, 0.7677, 0.6155], ["O", 0.1977, 0.5169, 0.1959], ["N", 0.2637, 0.6963, 0.5897], ["O", 0.6741, 0.7536, 0.4483], ["Ta", 0.5153, 0.068, 0.1917], ["N", 0.4105, 0.24, 0.2038], ["Ta", 0.3344, 0.8864, 0.0581], ["Ta", 0.2636, 0.3456, 0.1555], ["Zr", 0.8525, 0.8051, 0.8188], ["N", 0.9761, 0.084, 0.5957], ["Ta", 0.5758, 0.5081, 0.0995], ["O", 0.6482, 0.3106, 0.9544], ["O", 0.0338, 0.8237, 0.4716], ["O", 0.3258, 0.7153, 0.1094], ["O", 0.6644, 0.4598, 0.7526], ["Ta", 0.3427, 0.6264, 0.2537], ["Ta", 0.6852, 0.5961, 0.8635], ["Ta", 0.8372, 0.7056, 0.1082], ["O", 0.4881, 0.8795, 0.1709], ["N", 0.56, 0.2816, 0.6226], ["Ta", 0.578, 0.7807, 0.3047], ["N", 0.4224, 0.7371, 0.3833], ["O", 0.0299, 0.063, 0.3016], ["Zr", 0.6236, 0.2184, 0.7995], ["Ta", 0.0249, 0.2408, 0.2852], ["Ta", 0.7408, 0.2422, 0.0804], ["Ta", 0.0299, 0.5554, 0.7813], ["N", 0.7113, 0.6012, 0.0343], ["O", 0.3786, 0.2413, 0.462], ["O", 0.2394, 0.3429, 0.9856], ["O", 0.5851, 0.9628, 0.3356], ["O", 0.0253, 0.4188, 0.6695], ["O", 0.2162, 0.5432, 0.8351], ["N", 0.953, 0.4082, 0.3495], ["N", 0.819, 0.2001, 0.404], ["O", 0.5083, 0.5472, 0.9266], ["N", 0.4171, 0.3339, 0.8135], ["Ta", 0.1106, 0.8969, 0.3055], ["Ta", 0.1065, 0.972, 0.8329], ["O", 0.0586, 0.7525, 0.7885], ["O", 0.6927, 0.0564, 0.5754], ["Ta", 0.9594, 0.4823, 0.5239], ["O", 0.1269, 0.1409, 0.873], ["N", 0.6552, 0.7634, 0.8178], ["N", 0.9368, 0.9828, 0.8251], ["O", 0.3832, 0.0526, 0.0749], ["O", 0.9468, 0.5716, 0.1421], ["O", 0.8725, 0.8175, 0.9979], ["O", 0.5159, 0.5751, 0.584], ["O", 0.1091, 0.2518, 0.478], ["O", 0.5928, 0.1732, 0.3313], ["O", 0.4787, 0.8552, 0.6466], ["O", 0.7316, 0.7653, 0.2225], ["O", 0.8684, 0.2576, 0.2019], ["O", 0.9867, 0.7897, 0.2369], ["N", 0.3606, 0.4619, 0.351], ["O", 0.2531, 0.1456, 0.6528], ["O", 0.4363, 0.8813, 0.9108], ["Ta", 0.8455, 0.7877, 0.4896], ["Ta", 0.4731, 0.3121, 0.3484], ["O", 0.8906, 0.2225, 0.9851], ["O", 0.2894, 0.3936, 0.6123], ["N", 0.6542, 0.0973, 0.1079], ["Ta", 0.5397, 0.9181, 0.7915], ["N", 0.795, 0.4347, 0.5271], ["Ta", 0.1382, 0.089, 0.5469], ["Ta", 0.715, 0.065, 0.4206], ["O", 0.1944, 0.2978, 0.3053], ["Ta", 0.0512, 0.2713, 0.9657], ["N", 0.8623, 0.6057, 0.8315], ["O", 0.7896, 0.2136, 0.7396], ["N", 0.5297, 0.6218, 0.2176], ["O", 0.3979, 0.4583, 0.0864], ["Ta", 0.8441, 0.0515, 0.6855], ["O", 0.1968, 0.7194, 0.3147], ["O", 0.4754, 0.0972, 0.7527], ["Zr", 0.0427, 0.604, 0.2864], ["Ta", 0.3485, 0.4594, 0.9093], ["O", 0.8297, 0.9306, 0.3959]]}, "run_times": ["r²SCAN and HSE06 on the channel's crystal in our DFT code (4 atoms): 11 s on 16 vCPUs (Intel Xeon).", "melt, quench and vibrations of the glass with PET-MAD, 6 runs (97 atoms): 1,882 to 1,998 s each on 4 vCPUs (AMD EPYC).", "r²SCAN relaxation of the glass in our DFT code, 6 runs (97 atoms): 167 to 480 s each on 16 vCPUs (AMD EPYC).", "levels of the glass in our DFT code, once with HSE06 and twice with dielectric-dependent PBE0, 6 runs (97 atoms): 187 to 452 s each on 16 vCPUs (AMD EPYC, Intel Xeon).", "melt and quench of the insulator on the channel with PET-MAD, 10 runs (276 atoms): 668 to 2,057 s each on 16 vCPUs (AMD EPYC, Intel Xeon).", "r²SCAN relaxation of the stack in our DFT code, 10 runs (366 atoms): 450 to 1,135 s each on 16 vCPUs (AMD EPYC, Intel Xeon)."]}